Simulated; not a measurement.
{"formula": "MoI3", "space_group": "P6_3/mcm", "property": "relaxed structure and formation energy", "method": {"name": "r²SCAN+U+rVV10 (U = 2.7 eV on Mo)", "program": "our DFT code", "known_error": "On oxides and halides with a U in our tests, it missed measured formation enthalpies by 0.03 eV per atom and volumes by 2% on average. Its competing phases and elements may have used any of our builds. Put on one zero, their energies agreed within 0.13 meV per atom in nine of ten, but about one magnetic run in fifty ended in another state."}, "notes": ["The values with spin–orbit coupling rest on a further run, with no atom moved and the spins started along c. All the others leave it out. In our tests on six compounds, our DFT code and VASP differed by 0.01 eV per atom on average in the coupling's effect on the formation energy.", "The hull is built from a list of measured and predicted phases of these elements, in the same method. Most of those were relaxed by a learned potential and then loosely by DFT, which in a few left the potential's cell as it was.", "The energies of the metals with a U, and of O₂, F₂ and Cl₂, each have a shift that is fitted to measured formation enthalpies.", "The formation energy is relative to Mo's fitted energy and solid I₂.", "r²SCAN+U+rVV10 can choose the wrong magnetic order, or give one to a crystal that really has none."], "caution": "Some of these results are doubtful; see the notes after them.", "structure": {"cell": {"a": 7.135, "c": 6.811}, "sites": [["Mo", "2b", 0, 0, 0], ["I", "6g", 0.3168, 0, 0.25]], "relaxed_in": "r²SCAN+U+rVV10 (U = 2.7 eV on Mo)", "before_relaxation": {"source": "a calculated one from the Open Quantum Materials Database", "space_group": "Pmmn", "origin_choice": 2, "cell": {"a": 6.492, "b": 12.923, "c": 7.501}, "sites": [["Mo", "4f", 0.0275, 0.25, 0.2444], ["I", "2a", 0.25, 0.25, 0.9318], ["I", "2b", 0.25, 0.75, 0.4625], ["I", "4e", 0.25, 0.0925, 0.4005], ["I", "4e", 0.25, 0.603, 0.9017]]}}, "values": {"formation_energy_eV_per_atom": -0.467, "energy_above_hull_meV_per_atom": 26, "band_gap_eV": 2.1, "gap_is_direct": false, "least_direct_gap_eV": 2.25, "density_g_per_cm3": 5.27, "volume_Å3_per_atom": 37.53, "magnetic_order": "antiferromagnetic", "kind_of_order_is_decided_in_this_method": true, "net_moment_μB_per_formula_unit": 0.0, "formation_energy_with_spin_orbit_eV_per_atom": -0.45, "band_gap_with_spin_orbit_eV": 1.9, "dimensions_of_bonding": 1, "is_polar": false, "nearest_neighbours_Å": {"Mo–I": 2.83}, "neighbours": {"Mo": "6 I at 2.83 Å [MoI₆ octahedron]", "I": "2 Mo at 2.83 Å (74° apart)"}, "shortest_distances_of_other_pairs_Å": {"Mo–Mo": 3.41}, "lowest_mixture_of_other_formulas": [{"formula": "MoI4", "space_group": "P2/c", "share_of_atoms": 0.938, "formation_energy_eV_per_atom": -0.292, "structure_is_by_analogy": true}, {"formula": "Mo", "share_of_atoms": 0.062}], "energy_above_that_mixture_meV_per_atom": -194}, "measured": ["Measured on MoI3 (phase not stated): formation enthalpy -113 kJ/mol.", "Measured on MoI3 (phase not stated): formation enthalpy -113 kJ/mol, or -0.293 eV/atom."], "notes_on_the_results": {"notes": ["DFT reaches this structure both by itself and after a learned potential has taken the relaxation's first steps. No distortion of lower symmetry was looked for, except any that an order of spins or orbitals brings, so the crystal may be unstable against one.", "The crystal's relaxation began in space group Pmmn with 16 atoms in the primitive cell, and ended within 0.03 Å of the higher symmetry of space group P6_3/mcm.", "Through its 6 I, Mo shares faces with 2 Mo.", "The strongest bonds, judged by their lengths, form chains, and the shortest contact between those is I–I at 4.23 Å.", "The crystal lies 26 meV per atom above another structure of this formula, one built by analogy with a form of CrI₃, in space group P3_112. That structure has a formation energy of −0.493 eV per atom and 36.8 Å³ per atom, and is listed with 24 atoms in its primitive cell. On its own mesh of k-points, that structure's gap is 2.2 eV in r²SCAN+U+rVV10 (a full calculation may find another magnetic order, and a gap that differs by about 1 eV).", "The lowest calculated mixture of competing phases rests on the fitted energy of Mo, with which that metal's compounds are usually off by 0.1 eV for each of its atoms, and seldom by over 0.3. Alloys and other metal-rich compounds of Mo are left out in r²SCAN+U+rVV10, and one of them might lower the mixture.", "Occupations of the d shells' natural orbitals, out of 1 for each spin, with U = 2.7 eV on Mo: Mo, majority 0.99 × 2, 0.97, 0.47 × 2 and minority 0.33 × 2, 0.11, 0.08 × 2.", "The band gap is indirect, from K to Γ. The least direct gap lies at M.", "A U works against bonds between atoms of Mo or W, and favours moments in their place. In our tests the U stretched the Mo–Mo pairs of four halides 0.6 to 0.7 Å beyond their measured lengths, which r²SCAN alone missed by 0.2 to 0.3. It stretched two other crystals' by 0.2, and left several as they were. In this crystal, atoms of Mo or W have moments, and their polyhedra share edges or faces. Not all such neighbours really bond. But if these do, their moments, their couplings and the gap may be false, and a form with shorter bonds may be more stable.", "The gap in r²SCAN+U+rVV10 may be too narrow, but a U on Mo or W can also open a gap in a crystal that is really a metal."]}, "run_times": {"relaxation_and_ground_state": ["Our DFT code, r²SCAN+U+rVV10 single point, 11 runs (16 atoms): from 19 s (18 k-points, light settings) to 38 s (18 k-points, spin-polarised, light settings) on 4 vCPUs (AMD EPYC), summing to 5.7 min.", "Our DFT code, r²SCAN+U+rVV10 single point, 11 runs (spin-polarised): from 11 s (16 atoms, 18 k-points, light settings) to 23 s (32 atoms, 12 k-points, light settings) on 16 vCPUs (AMD EPYC), summing to 3.1 min.", "Our DFT code, r²SCAN+U+rVV10 search for the lowest filling of the orbitals, 2 runs (16 atoms, 4 k-points, spin-polarised, light settings): 3.9 to 11 min each on 4 vCPUs (AMD EPYC).", "Our DFT code, r²SCAN+U+rVV10 relaxation, 11 runs (16 atoms, spin-polarised): from 14 s (18 k-points, 2 steps) to 46 s (64 k-points, 2 steps) on 16 vCPUs (AMD EPYC), summing to 4.7 min.", "Our DFT code, r²SCAN+U+rVV10 single point with band energies, 4 runs (8 atoms, 128 k-points, spin-polarised): from 13 s (bands at 15 k-points) to 16 s (bands at 65 k-points) on 16 vCPUs (AMD EPYC), summing to 58 s.", "Our DFT code, r²SCAN+U+rVV10 single point with band energies (8 atoms, 3×3×3 k-mesh, bands at 11 k-points, spin-polarised): 18 s on 4 vCPUs (AMD EPYC).", "Our DFT code, r²SCAN+U+rVV10+SOC single point with band energies, 2 runs (8 atoms, 3×3×3 k-mesh): 11 s (bands at 11 k-points) and 13 s (with a search for the band edges over many further k-points) on 16 vCPUs (AMD EPYC).", "Together these used 3.9 vCPU-hours."]}}